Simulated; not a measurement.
{"step": "cyclo[CH2CHCHCHCHCH]* → C6H6* + H*", "abbreviations": {"C6H6": "benzene, C6H6"}, "face": "CsCl-type RuSi(110)", "about": "Part of a network of reactions for the thermal atomic layer deposition of RuSi on itself. The slab was cut from the crystal at rev-vdW-DF2's lattice (a = 2.931 Å), and is 6.3 Å thick, with its lowest 50% of atoms held and Ru and Si outermost. In rev-vdW-DF2 it had the lowest surface energy of 8 endings of 5 low-index faces that aren't polar, each in its smallest cell, at chemical potentials midway between those of the film's equilibria with its two neighbouring solids. In rev-vdW-DF2's tests of this slab with Cl, CO and an adatom, a finer k-mesh than the energies' moved an energy of adsorption by up to 0.03 eV (1.5%), a wider cell (where the site was the same) by 0.02 eV (1.1%), and more held layers by 0.04 eV (2.2%), where the percentages are of those energies' mean size. The film is taken to be this form of the crystal, though it may grow in another, or be amorphous.", "method": "Plane-wave PAW DFT in our DFT code. rev-vdW-DF2 made the structures and vibrations, from starts that learned potentials proposed, and r²SCAN+rVV10, optB88-vdW and RPBE are single points on those structures. optB88-vdW is close kin to rev-vdW-DF2, so their agreement shows little, and RPBE has no dispersion, so it binds large fragments too weakly. A star marks what is adsorbed. Each fragment is alone in its cell on a clean face, where a film that grows is crowded and rough. Energies are electronic, with no zero-point energy unless they say so. The slab is Ru32Si32, with its lowest 32 atoms held, in a cell of 0.97 nm² by 22.5 Å, with a dipole correction. Its k-mesh is 2×2 shifted for structures and 3×3 for energies, which are extrapolated from a Gaussian smearing of 0.2 eV. Each energy had a search for lower electronic states. rev-vdW-DF2's also tested for a magnet, and the other methods have spin only where it found one. Wavenumbers are with the slab held still, so by the reduced mass the stretch of a bond to one of its atoms is too low, by up to about half where that atom is much the lighter. Reactants and products are each at their lowest found, and apart, from runs that aren't among those timed here. Atoms count as bonded within 1.22 times the sum of their covalent radii plus 0.1 Å, and hollows of different stacking aren't told apart.", "search": "The learned potential PET-MAD began 18 scans and 40 guesses with the bonds half made, and refined the lowest, which it also tried at 24 other places. Another learned potential climbed from 32 copies of the lowest tops. DFT tried 3 of the lowest paths, and a lower one may exist. Moves between sites and conformers are taken to be faster than the step. One calculator jumped between all these structures, which is the likely cause of any warning on its trajectory's energy.", "known_errors": ["Against 15 barriers of small molecules on Ru, Rh, Ir and NiAl, derived from measurements (three are those of functionals that match molecular beams, one of them RPBE), the mean absolute error was 0.41 eV (46% of the mean size) in rev-vdW-DF2, 0.50 (55%) in r²SCAN+rVV10, 0.35 (39%) in optB88-vdW and 0.16 (18%) in RPBE. On average rev-vdW-DF2 put the 7 from the gas 0.56 eV (77%) too low, the 5 splittings on the surface 0.29 eV (31%) too low and the 3 recombinations 0.28 eV (22%) too high. In rev-vdW-DF2, 29 differences between them of over 0.2 eV (0.87 on average) were 58% off, and 86% had the right sign. So rev-vdW-DF2 missed our pass mark (0.2 eV and 25%, with differences under 50% off and 85% right in sign). RPBE met it. Trends between faces are barely tested. No measured case had a halogen, a precursor or a large ligand, or was on Mo or a silicide.", "A random 162 steps were searched again on PET-MAD alone, about three times as hard and from another seed. In rev-vdW-DF2 its top was over 0.1 eV lower (about 14% of a typical barrier) in 24, and that much higher in 11. Only 10 of the lower ones were converged saddles that lead to the products, and those were at most 0.5 eV lower.", "As a test of the program alone, VASP made r²SCAN+rVV10 single points on the same structures for 1099 steps of smaller fragments without spin. Its barriers differed from our DFT code's by a mean 0.004 eV (0.6% of their mean size), and by at most 0.03."], "outcome": "The top is a saddle that was converged on DFT's forces, with a negative curvature along its mode. DFT relaxations from its two sides gave the structures before and after it. Those could stop at 0.05 eV/Å, so either may be a shelf and no true minimum.", "top_above_the_reactants_eV": {"rev-vdW-DF2": 0.78, "r²SCAN+rVV10": 0.85, "optB88-vdW": 0.76, "RPBE": 0.71, "range": "0.14 eV, 18% of their mean size (0.09 eV without RPBE)"}, "reaction_energy_eV": {"rev-vdW-DF2": -0.01, "r²SCAN+rVV10": -0.01, "optB88-vdW": -0.03, "RPBE": -0.05, "range": "0.04 eV, of values near zero (0.02 eV without RPBE)", "signs": "too near zero to tell"}, "rates": {"about": "By transition-state theory, at kT/h over the highest in free energy of the top and the two sides, with no tunnelling, diffusion or count of equivalent paths. Where two fragments meet, a constant is per site, and is to be multiplied by both coverages. The adsorbate's atoms vibrate harmonically on a rigid slab, with imaginary modes and those under 50 cm⁻¹ raised to that, which understates the entropy of what is loosely bound.", "°C": [200, 300, 400], "forward": {"rev-vdW-DF2_zero_point_change_to_the_top_eV": -0.19, "rev-vdW-DF2_prefactor_over_the_top_at_300_°C_per_s": "4.2e+13", "log10_rate_constant_per_s": {"rev-vdW-DF2": [7.3, 8.5, 9.3], "r²SCAN+rVV10": [6.5, 7.8, 8.8], "optB88-vdW": [7.4, 8.6, 9.5], "RPBE": [8.0, 9.1, 9.9], "range": [1.5, 1.3, 1.1], "range_without_RPBE": [0.9, 0.8, 0.7]}}, "backward": {"rev-vdW-DF2_zero_point_change_to_the_top_eV": -0.05, "rev-vdW-DF2_prefactor_over_the_top_at_300_°C_per_s": "3.0e+12", "log10_rate_constant_per_s": {"rev-vdW-DF2": [4.7, 6.0, 7.0], "r²SCAN+rVV10": [3.9, 5.4, 6.4], "optB88-vdW": [4.6, 6.0, 7.0], "RPBE": [5.0, 6.3, 7.3], "range": [1.1, 0.9, 0.9], "range_without_RPBE": [0.8, 0.6, 0.6]}}}, "in_rev-vdW-DF2": {"apart": {"cyclo[CH2CHCHCHCHCH]*": "C to 1 Ru (×4); C to 1 Si", "C6H6*": "C to 1 Ru (×4)", "H*": "H to 1 Ru"}, "along_the_path": {"before": {"eV_against_the_top_on_the_structures_mesh": -0.38, "parting_C7–H9_Å": 1.11, "bonded": "C to 1 Ru (×3)"}, "top": {"eV_against_the_top_on_the_structures_mesh": 0.0, "parting_C7–H9_Å": 1.46, "bonded": "C to 1 Ru (×3); H to 1 Ru"}, "after": {"eV_against_the_top_on_the_structures_mesh": -0.76, "parting_C7–H9_Å": 3.0, "bonded": "C to 1 Ru (×4); H to 1 Ru"}}, "at_the_top": {"bonds_to_the_slab_Å": {"C1–Ru(s)": [2.33], "C3–Ru(s)": [2.3], "C5–Ru(s)": [2.41], "H9–Ru(s)": [1.9]}, "own_bonds_Å": {"C1–C3": 1.47, "C3–C5": 1.42, "C5–C7": 1.47, "C7–C10": 1.43, "C1–C12": 1.43, "C10–C12": 1.38}, "bader_charge_e": -0.23, "bader_charges_e": {"C1": -0.11, "C3": -0.1, "C5": -0.1, "C7": -0.04, "C10": -0.03, "C12": -0.04}, "work_function_eV": {"clean": 5.14, "with_it": 4.32}, "d_band_centre_of_the_bonded_atoms_when_clean_eV": -1.33, "largest_move_of_a_slab_atom_Å": 0.19, "wavenumbers_cm-1": "1041i 81 102 131 160 250 278 417 461 552 569 597 709 756 803 848 876 886 900 925 964 984 995 1104 1139 1154 1211 1308 1315 1381 1410 1432 1512 3025 3046 3056 3071 3074 3086", "structure_Å": "C1 0.00 0.00 2.23; H2 -0.37 0.99 2.52; C3 -0.99 -1.07 2.17; H4 -2.03 -0.81 2.42; C5 -0.59 -2.43 2.29; H6 -1.36 -3.17 2.54; C7 0.80 -2.78 2.65; H8 0.91 -3.68 3.26; H9 1.41 -3.46 1.51; C10 1.67 -1.68 2.94; H11 2.67 -1.89 3.33; C12 1.31 -0.37 2.69; H13 2.02 0.43 2.91; Ru(s) 0.43 0.51 -0.01; Ru(s) -1.18 -1.88 0.02; Ru(s) 2.12 -4.23 -0.08"}}, "run_times": ["a search for a fragment's poses with the learned potential PET-MAD (77 atoms): 376 s on 16 vCPUs (AMD EPYC).", "a search for a step's saddles with the learned potential PET-MAD (77 atoms): 249 s on 16 vCPUs (AMD EPYC).", "rev-vdW-DF2 search for a saddle and its ends in our DFT code, with the learned potential PET-MAD choosing the steps, 2 runs (77 atoms): 89 to 497 s each on 16 vCPUs (AMD EPYC).", "rev-vdW-DF2 relaxation of a slab in our DFT code (64 atoms): 22 s on 16 vCPUs (AMD EPYC).", "rev-vdW-DF2 single point on a slab in our DFT code, with a search for lower electronic states, 3 runs (64 to 77 atoms): 13 to 159 s each on 16 vCPUs (AMD EPYC).", "r²SCAN+rVV10 single point on a slab in our DFT code, with a search for lower electronic states, 2 runs (64 to 77 atoms): 57 to 67 s each on 16 vCPUs (AMD EPYC).", "optB88-vdW single point on a slab in our DFT code, with a search for lower electronic states, 2 runs (64 to 77 atoms): 25 to 31 s each on 16 vCPUs (AMD EPYC).", "RPBE single point on a slab in our DFT code, with a search for lower electronic states, 2 runs (64 to 77 atoms): 15 to 40 s each on 16 vCPUs (AMD EPYC).", "searches for saddles and their ends with a learned potential, and not DFT (77 atoms): 18 s on one shared H100.", "rev-vdW-DF2 force constants of an adsorbate by finite differences in our DFT code, 3 runs (77 atoms): 198 to 300 s each on 16 vCPUs (AMD EPYC)."]}